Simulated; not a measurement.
{"formula": "CeTa3O9", "space_group": "C2/m", "property": "refractive index and optical absorption", "method": {"name": "r²SCAN+U by independent particles, moved to HSE06's gap, without excitons, local fields, phonons or spin–orbit coupling", "program": "dft", "known_error": "We have no test on magnets, and in our tests on 54 other crystals with direct gaps over 1.2 eV, it missed the refractive index measured below the gap by 3% on average."}, "notes": ["Spin–orbit coupling, which is left out, splits a partly filled f shell, and may change the gap and this spectrum markedly.", "The onsets share the error of HSE06's gap. We have no test on such magnets, and in our tests on 44 magnetic insulators of 3d metals HSE06 missed the measured gap by 0.7 eV on average.", "Coordinates of k are in the reciprocal axes of the conventional cell.", "The remaining notes are on the crystal's structure and ground state.", "A real form can lie above another if it is made at high pressure or temperature. DFT can also misrank two forms, as r²SCAN puts rutile above anatase, and hcp Co above bcc.", "In our tests on UO₂, CeO₂ and CeF₃, the gap in r²SCAN+U was about 1 to 3 eV too narrow (against the measured gaps in Chen and Kaltsoyannis, J. Phys. Chem. C 126, 11426, 2022; Lukens et al., Chemical Science, 2023; and Itoh et al., Journal of Luminescence, 2009).", "r²SCAN+U can choose the wrong magnetic order, or give one to a crystal that really has none."], "caution": "Some of these results are doubtful; see the notes after them.", "values": {"refractive_index_at_long_wavelengths": 2.15, "electronic_permittivity": 4.64, "refractive_index_at_589_nm": 2.21, "refractive_index_at_589_nm_by_polarisation": {"at 40° from a": 2.16, "at 37° from c": 2.2, "along b": 2.26}, "birefringence_at_long_wavelengths": 0.097, "birefringence_at_589_nm": 0.105, "abbe_number": null, "onset_of_direct_absorption_at_1_per_μm_eV": 2.83, "onset_above_band_gap_eV": 0.25, "onset_of_direct_absorption_at_10_per_μm_eV": 5.63, "direct_absorption_at_589_nm_per_μm": 0, "efficiency_of_an_ideal_solar_cell_0.5_μm_thick_by_direct_absorption_percent": 5.4}, "structure": {"cell": {"a": 12.444, "b": 7.642, "c": 6.598, "beta": 93.45}, "sites": [["Ce", "4i", 0.2402, 0, 0.5472], ["Ta", "4e", 0.25, 0.25, 0], ["Ta", "8j", 0.0319, 0.2491, 0.2623], ["O", "4i", 0.0376, 0, 0.2285], ["O", "4i", 0.2318, 0, 0.9254], ["O", "4i", 0.4331, 0, 0.7064], ["O", "8j", 0.0912, 0.2324, 0.5653], ["O", "8j", 0.0918, 0.2819, 0.9515], ["O", "8j", 0.2054, 0.2154, 0.2765]], "relaxed_in": "r²SCAN+U (U = 1 eV on Ce)", "starting_structure": "a measured one from the Crystallography Open Database"}, "ground_state": {"method": "r²SCAN+U", "program": "dft", "energy_above_hull_meV_per_atom": 7, "magnetic_order": "antiferromagnetic", "kind_of_order_is_decided_in_this_method": false}, "notes_on_the_results": {"notes": ["Every transition is moved up by 1.51 eV, which makes the least direct gap 2.59 eV, as in HSE06. That is also its band gap, to within 0.02 eV.", "The transition across r²SCAN+U's least direct gap, at the zone-boundary point k = (1, 0, −0.5), is forbidden or nearly so: its Kane energy 2|p|²/m is under 0.01 eV. No transition at that point up to 3.0 eV higher has a mean Kane energy of 1 eV.", "Some polarisation reaches 1 per μm at 2.65 eV, but from 4.40 to 4.90 eV none does, and only at 5.23 eV do they all. The first polarisation lies at 22° from c and the last at 43° from a, 66° apart. In between, the strongest absorption falls back to 0.49 per μm, at 4.74 eV.", "Up to 10 eV, the mean ε₂, smoothed, has a peak of 6.9 at 7.4 eV.", "The mean index rises by 0.0494 from 656 to 486 nm, for an Abbe number of 24.5, which doesn't count, since the crystal absorbs at or near those wavelengths.", "Sunlight (AM1.5G) offers 5.2 mA/cm² above the band gap of 2.58 eV, of which a film 500 nm thick on a mirror, with no reflection at its front, absorbs 2.6. With only the radiative loss of a perfect absorber with that gap, a film's efficiency would be 5.4%. That is as uncertain as the absorption near the edge.", "The shift exceeds the gap that it corrects, so the strength of the absorption near the edge is uncertain. Where that absorption is strong, the index is uncertain too, even at long wavelengths. In a magnet one shift for all transitions is crude, and those within an ion's own shell, which colour many such crystals, are missing. r²SCAN+U misplaces the f levels of Ce, so the transitions from or to them are unreliable.", "A weaker band lies below the main absorption, and the onset at 1 per μm may be either's.", "The remaining notes are on the crystal's structure and ground state.", "The crystal lies 7 meV per atom above another structure of this formula, one built by analogy with a form of NdTa₃O₉, in space group P2_1/m.", "The magnetic order is undecided, since the lowest states are too close to rank with confidence.", "The gap depends on the order: in r²SCAN+U and on the same k-points, another state, with a net moment of 1.0 μB per formula unit, has a gap that is 0.09 eV narrower."]}, "run_times": {"this_property": ["HSE06 single point with band energies (26 atoms, 36 k-points, bands at 5 k-points, spin-polarised): 13 min on 16 vCPUs (AMD EPYC).", "r²SCAN+U single point with independent-particle optics, 2 runs (26 atoms, 120 k-points, spin-polarised): 2.1 min (1 k-point for the optics, 87 empty bands) and 33 min (125 empty bands) on 16 vCPUs (AMD EPYC).", "Together these used 13 vCPU-hours."]}}